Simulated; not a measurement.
{"formula": "Li3PuBr8", "space_group": "C2/m", "property": "magnetic ground state among collinear orders", "method": {"name": "r²SCAN+rVV10", "program": "dft", "known_error": "On compounds of Ce, Yb and the actinides in our tests, it told rightly whether a magnet has a net moment or is an antiferromagnet in 29 of 41, and gave moments to 30 of 43 that have no magnetic order."}, "notes": ["The moments are spins alone, and a site's is that within a sphere whose radius is about 0.4 of its atom's shortest bond.", "A label such as Br1 counts that element's sites, in the structure's order.", "The values with spin–orbit coupling rest on a further run, with no atom moved and the spins started along c. All the others leave it out. A small change in an actinide's spin doesn't show that the coupling matters little.", "The polarisation is averaged over about 0.1 eV.", "A partly filled 5f shell has several states in r²SCAN, and a calculation can end in one that is up to 0.1 eV per atom above the lowest, with another gap and another ranking of the magnetic orders.", "The moments on plutonium are the spins alone, without the orbital moment, which opposes the spin and is usually as large or larger. The real moments on plutonium, and their order, may be quite different, or they may vanish.", "r²SCAN+rVV10 can give a metal moments that are too large, or that the real one lacks, and can choose the wrong order."], "caution": "Some of these results are doubtful; see the notes after them.", "structure": {"cell": {"a": 13.84, "b": 7.895, "c": 7.654, "beta": 128.65}, "sites": [["Li", "2a", 0, 0, 0], ["Li", "4e", 0.25, 0.25, 0], ["Pu", "2b", 0, 0.5, 0], ["Br", "4i", 0.2401, 0, 0.2185], ["Br", "4i", 0.2469, 0, 0.7502], ["Br", "8j", 0.0037, 0.2529, 0.2577]], "relaxed_in": "r²SCAN+rVV10", "starting_structure": "a calculated one from the Alexandria database"}, "values": {"magnetic_order": "ferromagnetic", "kind_of_order_is_decided_in_this_method": true, "net_moment_μB_per_formula_unit": 3.0, "magnetisation_T": 0.11, "site_moments_μB": {"Pu": 3.99, "Br1": -0.22, "Br2": -0.08, "Br3": -0.09}, "spin_polarisation_at_fermi_level_percent": 100, "whole_band_gap_of_the_insulating_spin_eV": 2.15, "with_spin_orbit": {"sizes_of_spin_moments_μB": {"Pu": 3.75, "Br": {"from": 0.06, "to": 0.18}}, "net_spin_moment_μB_per_formula_unit": 2.94}, "without_it_on_the_same_k_points": {"sizes_of_spin_moments_μB": {"Pu": 3.99, "Br": {"from": 0.08, "to": 0.22}}, "net_spin_moment_μB_per_formula_unit": 3.0}, "list_of_orders": [{"order": "parallel spins", "energy_meV_per_magnetic_atom": 0}, {"order": "spins opposed in 1/4 of the Pu–Pu pairs at 7.48 Å and none at 7.65 Å", "energy_meV_per_magnetic_atom": 16.9}, {"order": "spins opposed in half of the Pu–Pu pairs at 7.48 Å and none at 7.65 Å", "energy_meV_per_magnetic_atom": 29}, {"order": "spins opposed in half of the Pu–Pu pairs at 7.48 Å and all at 7.65 Å", "energy_meV_per_magnetic_atom": 47}, {"order": "spins opposed in all of the Pu–Pu pairs at 7.48 Å and all at 7.65 Å", "energy_meV_per_magnetic_atom": 49}]}, "ground_state": {"method": "r²SCAN+rVV10", "program": "dft", "energy_above_hull_meV_per_atom": 93}, "notes_on_the_results": {"notes": ["By their coarse meshes of k-points, the list's energies can be several meV off.", "This is the lowest state found from 11 collinear starts. The list's distances and energies, per Pu, are from rougher runs with fewer k-points, on the structure relaxed from parallel spins. With the two compared states relaxed and with the full k-points, the best other state of short period (spins opposed in half of the pairs at 7.48 Å and none at 7.65 Å) lies 11.3 meV per Pu higher. An order that turns over less often, as with two layers up and two down, or unevenly, as with one spin in four, lies closer to parallel spins, at +9.8 meV per Pu with the full k-points, but isn't counted as the best other state. The list leaves out further states, from +50 up.", "The best other state, which lay at +29 meV per Pu in the rougher runs, has relaxed into a structure that differs from the ground state's by a strain of up to 3.5% and shifts of up to 0.06 Å. A start with parallel spins that is relaxed from there reaches no clearly lower form.", "The ground state's Fermi level lies about 0.2 eV below a gap of about 0.6 eV, with 1 hole between them for every 12 atoms. It is a half-metal, with its gap in the minority spin. r²SCAN puts the filled 5f levels of plutonium too high and the empty ones too low, which can close a gap, and then makes its magnetic order and spin polarisation unreliable. Such salts are usually insulators, so the real crystal may well have a gap."]}}